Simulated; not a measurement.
{"formula": "HgI", "space_group": "I4/mmm", "property": "band gap under pressure", "method": {"name": "r²SCAN+rVV10, from cells of slightly less and more volume with the shape and atoms relaxed, at 0 K", "program": "dft", "known_error": "In our tests of r²SCAN on nine mostly stiff crystals without moments, the gap's dE/d ln V was on average 1.0 eV from the measured one and its dE/dP 7 meV per GPa, though a soft crystal's error per GPa can be many times that."}, "notes": ["Its molecules, chains or layers are only weakly bound to one another, so the modulus, and any slope per GPa, is rough.", "The slopes leave out spin–orbit coupling, which can change them."], "caution": "Some of these results are doubtful; see the notes after them.", "values": {"gap_slope_with_pressure_meV_per_GPa": -300, "gap_slope_with_log_volume_eV": 5.11, "least_direct_gap_slope_with_log_volume_eV": 2.02, "hydrostatic_bulk_modulus_GPa": 17.0}, "measured": ["Measured: bulk modulus 19.79 GPa (tetragonal, 298 K, adiabatic, Hill average from single-crystal constants, ultrasonic pulse).", "Measured: bulk modulus 19.79 GPa (tetragonal, 298 K, adiabatic, Hill average of single-crystal elastic constants, ultrasonic pulse)."], "structure": {"cell": {"a": 4.89, "c": 11.753}, "sites": [["Hg", "4e", 0, 0, 0.1111], ["I", "4e", 0, 0, 0.3467]], "relaxed_in": "r²SCAN+rVV10", "starting_structure": "a measured one from the Crystallography Open Database"}, "ground_state": {"method": "r²SCAN+rVV10", "program": "dft", "energy_above_hull_meV_per_atom": 0, "band_gap_eV": 1.7, "band_gap_with_spin_orbit_eV": 1.64, "magnetic_order": "none"}, "notes_on_the_results": {"notes": ["With 2% less and more volume (steps of 0.02 in ln V), and the shape and atoms relaxed, the pressure changes by +0.37 and −0.32 GPa, which is a bulk modulus of 17.0 GPa. Each 1% of volume changes a by 0.48% and c by 0.04%.", "The r²SCAN+rVV10 gap changes by −104 meV when squeezed and by +100 meV when stretched, so dE/d ln V is 5.11 eV and dE/dP is −299.8 meV per GPa.", "The least direct gap changes by −40 meV when squeezed and by +40 meV when stretched, so its dE/d ln V is 2.02 eV and its dE/dP is −118.2 meV per GPa.", "Its elastic constants didn't settle whether the structure is mechanically stable, and these results are for it with its symmetry kept.", "The remaining notes are on the crystal's structure and ground state.", "In our tests on crystals of molecules, so narrow a gap in r²SCAN+rVV10 was typically 25 to 40% narrower than HSE06's, which may itself be too narrow."]}, "run_times": {"this_property": ["r²SCAN+rVV10 relaxation in a fixed cell, 5 runs (4 atoms, 256 k-points): from 7 s (1 step) to 12 s (4 steps) on 4 vCPUs (AMD EPYC), summing to 46 s.", "r²SCAN+rVV10 single point with band energies, 3 runs (4 atoms, 75 k-points, bands at 43 k-points): 6 s each on 4 vCPUs (AMD EPYC), summing to 18 s.", "Together these used 4.3 vCPU-minutes."]}}